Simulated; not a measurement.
{"formula": "Li2MnSnCl6", "space_group": "R3", "property": "band gap", "method": {"name": "HSE06, without phonons or spin–orbit coupling, but for the values that name the coupling", "program": "dft"}, "notes": ["Whether the gap is direct is judged in the zone of the magnetic cell, which is twice as large as the crystal's primitive cell and folds its bands.", "Excitations within a partly filled d shell can absorb light far below this gap.", "That is with the moments along c, and is only an estimate, since a magnet's band edges may be other states in the two methods.", "The remaining notes are on the crystal's structure and ground state.", "r²SCAN+U can choose the wrong magnetic order, or give one to a crystal that really has none."], "values": {"band_gap_eV": 4.24, "gap_type": "indirect", "least_direct_gap_eV": 4.38, "band_gap_with_spin_orbit_eV": 4.17, "sizes_of_the_largest_moments_within_atomic_spheres_μB": {"Mn": 4.51}}, "structure": {"cell": {"a": 6.596, "c": 18.017}, "sites": [["Li", "3a", 0, 0, 0], ["Li", "3a", 0, 0, 0.4956], ["Mn", "3a", 0, 0, 0.6922], ["Sn", "3a", 0, 0, 0.199], ["Cl", "9b", 0.0058, 0.341, 0.7604], ["Cl", "9b", 0.0166, 0.6238, 0.2662]], "relaxed_in": "r²SCAN+U (U = 1.7 eV on Mn)", "starting_structure": "a calculated one from the Alexandria database"}, "ground_state": {"method": "r²SCAN+U", "program": "dft", "energy_above_hull_meV_per_atom": 40, "band_gap_eV": 3.66, "band_gap_with_spin_orbit_eV": 3.59, "magnetic_order": "antiferromagnetic"}, "notes_on_the_results": {"notes": ["The gap with spin–orbit coupling is HSE06's, less the 0.07 eV that the coupling takes from the gap in r²SCAN+U on this structure."], "on_the_method": {"known_error": "We have no test on such salts of divalent manganese, and in our tests on ten ionic halides without moments, to which it gave 4 to 6 eV, HSE06 was 1.1 to 2.6 eV narrower than the measured band gap."}}, "run_times": {"this_property": ["HSE06 single point with band energies (20 atoms, 18 k-points, bands at 6 k-points, spin-polarised): 2.2 min on 16 vCPUs (Intel Xeon)."]}}